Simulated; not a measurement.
{"series": "Ions by the loss of Me from BMe₃₋ₙ(NH2)ₙ, in the gas", "what_changes": "the number of Me ligands that NH2 replaces, n", "about": "These values are gathered from the members' own records, and the series may have further members that aren't given here. A pair of members is compared in the methods that have both. The methods disagree on it if two put it in opposite orders, each by more than any stated margin, and it's otherwise too close to tell if one is within that margin. Signs are counted likewise. A percentage is null where the mean size is within the margin. Agreement between methods doesn't show that they're right.", "quantities": [{"quantity": "the threshold at 0 K of dissociative attachment, with the electron on what is lost, in eV", "methods_and_checks": ["A threshold is the least energy that an electron has to bring for the parts at rest, with no barrier or resonance calculated, and a negative one means that the step gives out energy. Single points in PySCF, in a triple-zeta basis with diffuse functions (quadruple zeta for CCSD(T)), on ωB97X-D3(BJ) structures, with a shared spin–orbit shift and, unless the value is vertical, zero-point energy. A member may never have been made. Each ion has the lowest form that any start reached. Other isomers weren't searched for, and may lie lower. Thresholds of attachment aren't checked against measurements."], "members": [{"member": "e⁻ + BMe3 → BMe2 + CH3⁻", "ωB97M-V": 4.43, "PBE0-D3(BJ)": 4.37, "r²SCAN-D4": 4.2, "B2GP-PLYP-D3(BJ)": 4.37, "CCSD(T)": 4.35}, {"member": "e⁻ + BMe2(NH2) → BMe(NH2) + CH3⁻", "ωB97M-V": 4.45, "PBE0-D3(BJ)": 4.37, "r²SCAN-D4": 4.2, "B2GP-PLYP-D3(BJ)": 4.39, "CCSD(T)": 4.36}, {"member": "e⁻ + BMe(NH2)2 → B(NH2)2 + CH3⁻", "ωB97M-V": 4.5, "PBE0-D3(BJ)": 4.41, "r²SCAN-D4": 4.23, "B2GP-PLYP-D3(BJ)": 4.43, "CCSD(T)": 4.4}], "agreement": {"margin": 0.05, "all methods": {"on_each_member's_sign": {"agree": 3, "disagree": 0}, "on_each_pair's_order": {"agree": 0, "disagree": 0, "too_close_to_tell": 3}}, "PBE0-D3(BJ) against ωB97M-V": {"on_each_member's_sign": {"agree": 3, "disagree": 0}, "on_each_pair's_order": {"agree": 0, "disagree": 0, "too_close_to_tell": 3}, "mean_difference": -0.0767, "mean_absolute_difference_as_percent_of_the_mean_size": 1.7, "mean_absolute_difference_in_changes_between_members_as_percent_of_their_mean_size": null}, "r²SCAN-D4 against ωB97M-V": {"on_each_member's_sign": {"agree": 3, "disagree": 0}, "on_each_pair's_order": {"agree": 0, "disagree": 0, "too_close_to_tell": 3}, "mean_difference": -0.25, "mean_absolute_difference_as_percent_of_the_mean_size": 5.6, "mean_absolute_difference_in_changes_between_members_as_percent_of_their_mean_size": null}, "B2GP-PLYP-D3(BJ) against ωB97M-V": {"on_each_member's_sign": {"agree": 3, "disagree": 0}, "on_each_pair's_order": {"agree": 1, "disagree": 0, "too_close_to_tell": 2}, "mean_difference": -0.0633, "mean_absolute_difference_as_percent_of_the_mean_size": 1.4, "mean_absolute_difference_in_changes_between_members_as_percent_of_their_mean_size": null}, "CCSD(T) against ωB97M-V": {"on_each_member's_sign": {"agree": 3, "disagree": 0}, "on_each_pair's_order": {"agree": 0, "disagree": 0, "too_close_to_tell": 3}, "mean_difference": -0.09, "mean_absolute_difference_as_percent_of_the_mean_size": 2.0, "mean_absolute_difference_in_changes_between_members_as_percent_of_their_mean_size": null}}}, {"quantity": "the threshold at 0 K of dissociative ionisation, in eV", "methods_and_checks": ["A threshold is the least energy that an electron has to bring for the parts at rest, with no barrier or resonance calculated, and a negative one means that the step gives out energy. Single points in PySCF, in a triple-zeta basis with diffuse functions (quadruple zeta for CCSD(T)), on ωB97X-D3(BJ) structures, with a shared spin–orbit shift and, unless the value is vertical, zero-point energy. A member may never have been made. Each ion has the lowest form that any start reached. Other isomers weren't searched for, and may lie lower. The check that follows covers only the members that are marked as within it. On 16 measured thresholds of dissociative ionisation (of halomethanes, three hydrides and three carbonyls), ωB97M-V is off by a mean of 0.25 eV (2.1%), which passes the limit of 3% that was set beforehand, as do its trends."], "members": [{"member": "e⁻ + BMe3 → BMe2⁺ + CH3 + 2 e⁻", "ωB97M-V": 10.35, "PBE0-D3(BJ)": 10.37, "r²SCAN-D4": 10.18, "B2GP-PLYP-D3(BJ)": 10.31, "CCSD(T)": 10.47}, {"member": "e⁻ + BMe2(NH2) → BMe(NH2)⁺ + CH3 + 2 e⁻", "ωB97M-V": 10.43, "PBE0-D3(BJ)": 10.46, "r²SCAN-D4": 10.28, "B2GP-PLYP-D3(BJ)": 10.39, "CCSD(T)": 10.54}, {"member": "e⁻ + BMe(NH2)2 → B(NH2)2⁺ + CH3 + 2 e⁻", "ωB97M-V": 10.2, "PBE0-D3(BJ)": 10.22, "r²SCAN-D4": 10.06, "B2GP-PLYP-D3(BJ)": 10.16, "CCSD(T)": 10.28}], "agreement": {"margin": 0.05, "all methods": {"on_each_member's_sign": {"agree": 3, "disagree": 0}, "on_each_pair's_order": {"agree": 3, "disagree": 0}}, "PBE0-D3(BJ) against ωB97M-V": {"on_each_member's_sign": {"agree": 3, "disagree": 0}, "on_each_pair's_order": {"agree": 3, "disagree": 0}, "mean_difference": 0.0233, "mean_absolute_difference_as_percent_of_the_mean_size": 0.2, "mean_absolute_difference_in_changes_between_members_as_percent_of_their_mean_size": 4.3}, "r²SCAN-D4 against ωB97M-V": {"on_each_member's_sign": {"agree": 3, "disagree": 0}, "on_each_pair's_order": {"agree": 3, "disagree": 0}, "mean_difference": -0.153, "mean_absolute_difference_as_percent_of_the_mean_size": 1.5, "mean_absolute_difference_in_changes_between_members_as_percent_of_their_mean_size": 13.0}, "B2GP-PLYP-D3(BJ) against ωB97M-V": {"on_each_member's_sign": {"agree": 3, "disagree": 0}, "on_each_pair's_order": {"agree": 3, "disagree": 0}, "mean_difference": -0.04, "mean_absolute_difference_as_percent_of_the_mean_size": 0.4, "mean_absolute_difference_in_changes_between_members_as_percent_of_their_mean_size": 0.0}, "CCSD(T) against ωB97M-V": {"on_each_member's_sign": {"agree": 3, "disagree": 0}, "on_each_pair's_order": {"agree": 3, "disagree": 0}, "mean_difference": 0.103, "mean_absolute_difference_as_percent_of_the_mean_size": 1.0, "mean_absolute_difference_in_changes_between_members_as_percent_of_their_mean_size": 17.4}}}, {"quantity": "the threshold at 0 K of dissociative attachment, with the electron on what remains, in eV", "methods_and_checks": ["A threshold is the least energy that an electron has to bring for the parts at rest, with no barrier or resonance calculated, and a negative one means that the step gives out energy. Single points in PySCF, in a triple-zeta basis with diffuse functions (quadruple zeta for CCSD(T)), on ωB97X-D3(BJ) structures, with a shared spin–orbit shift and, unless the value is vertical, zero-point energy. A member may never have been made. Each ion has the lowest form that any start reached. Other isomers weren't searched for, and may lie lower. Thresholds of attachment aren't checked against measurements."], "members": [{"member": "e⁻ + BMe3 → BMe2⁻ + CH3", "ωB97M-V": 4.43, "PBE0-D3(BJ)": 4.41, "r²SCAN-D4": 4.23, "B2GP-PLYP-D3(BJ)": 4.36, "CCSD(T)": 4.24}, {"member": "e⁻ + BMe2(NH2) → BMe(NH2)⁻ + CH3", "ωB97M-V": 4.5, "PBE0-D3(BJ)": 4.44, "r²SCAN-D4": 4.24, "B2GP-PLYP-D3(BJ)": 4.41, "CCSD(T)": 4.3}, {"member": "e⁻ + BMe(NH2)2 → B(NH2)2⁻ + CH3", "ωB97M-V": 4.49, "PBE0-D3(BJ)": 4.44, "r²SCAN-D4": 4.24, "B2GP-PLYP-D3(BJ)": 4.41, "CCSD(T)": 4.3}], "agreement": {"margin": 0.05, "all methods": {"on_each_member's_sign": {"agree": 3, "disagree": 0}, "on_each_pair's_order": {"agree": 0, "disagree": 0, "too_close_to_tell": 3}}, "PBE0-D3(BJ) against ωB97M-V": {"on_each_member's_sign": {"agree": 3, "disagree": 0}, "on_each_pair's_order": {"agree": 0, "disagree": 0, "too_close_to_tell": 3}, "mean_difference": -0.0433, "mean_absolute_difference_as_percent_of_the_mean_size": 1.0, "mean_absolute_difference_in_changes_between_members_as_percent_of_their_mean_size": null}, "r²SCAN-D4 against ωB97M-V": {"on_each_member's_sign": {"agree": 3, "disagree": 0}, "on_each_pair's_order": {"agree": 0, "disagree": 0, "too_close_to_tell": 3}, "mean_difference": -0.237, "mean_absolute_difference_as_percent_of_the_mean_size": 5.3, "mean_absolute_difference_in_changes_between_members_as_percent_of_their_mean_size": null}, "B2GP-PLYP-D3(BJ) against ωB97M-V": {"on_each_member's_sign": {"agree": 3, "disagree": 0}, "on_each_pair's_order": {"agree": 0, "disagree": 0, "too_close_to_tell": 3}, "mean_difference": -0.08, "mean_absolute_difference_as_percent_of_the_mean_size": 1.8, "mean_absolute_difference_in_changes_between_members_as_percent_of_their_mean_size": null}, "CCSD(T) against ωB97M-V": {"on_each_member's_sign": {"agree": 3, "disagree": 0}, "on_each_pair's_order": {"agree": 2, "disagree": 0, "too_close_to_tell": 1}, "mean_difference": -0.193, "mean_absolute_difference_as_percent_of_the_mean_size": 4.3, "mean_absolute_difference_in_changes_between_members_as_percent_of_their_mean_size": null}}}]}